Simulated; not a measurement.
{"formula": "SrIr2As2", "space_group": "P3_221", "property": "spin–orbit splittings at the band edges", "method": {"name": "r²SCAN with spin–orbit coupling", "program": "dft", "known_error": "In our tests on 11 semiconductors with no atom heavier than tellurium, r²SCAN's split-off energies were typically 5% under the measured ones (in Carrier and Wei, arXiv:cond-mat/0403409), while its gaps are usually too narrow, and its spin splittings have had only one test against measurement (Sakano et al., arXiv:1205.3005)."}, "notes": ["The bands, and so the gap, were made self-consistent with spin–orbit coupling, with no atom moved.", "Coordinates of k are in the reciprocal axes of the conventional cell.", "The remaining notes are on the crystal's structure and ground state.", "The ground state's two gaps alone don't show whether spin–orbit coupling has inverted the bands."], "caution": "Some of these results are doubtful; see the notes after them.", "structure": {"cell": {"a": 6.99, "c": 7.342}, "sites": [["Sr", "3a", 0.3977, 0, "2/3"], ["Ir", "3a", 0.8734, 0, "2/3"], ["Ir", "3b", 0.4853, 0, "1/6"], ["As", "6c", 0.119, 0.7784, 0.0439]], "relaxed_in": "r²SCAN", "starting_structure": "a guess, made by putting other elements into another crystal's structure, and relaxing or resizing it with learned potentials"}, "values": {"r²SCAN_gap_without_the_coupling_eV": 0.25, "r²SCAN_gap_with_the_coupling_eV": 0.15, "valence_top_at": "near k = (0.23, 0, 0.15)", "conduction_bottom_at": "near k = (0, 0.29, 0.23)", "valence_spin_splitting_meV": 81, "conduction_spin_splitting_meV": 130}, "ground_state": {"method": "r²SCAN", "program": "dft", "energy_above_hull_meV_per_atom": 0, "magnetic_order": "none"}, "notes_on_the_results": {"notes": ["In so narrow a gap the coupling may have inverted the bands, which this calculation doesn't check.", "Without the coupling, neither edge is a threefold level that lies clear of the other bands, so no split-off energy is given.", "Spins at the valence edge: the band's two branches lie 81 meV apart. The edge is a valley away from the k-points at which time reversal makes them meet, so it has no linear coefficient. Of such points the band comes nearest to the edge at M, 124 meV lower, near which its branches part by 2αk, with α of 0.45 eV Å roughly along [2 1 −2], 0.21 along [0 1 0], and 0.05 at right angles to both.", "Spins at the conduction edge: the band's two branches lie 133 meV apart. The edge is a valley away from the k-points at which time reversal makes them meet, so it has no linear coefficient. Of such points the band comes nearest to the edge at Γ, 148 meV higher, near which its branches part by 2αk, with α of 0.81 eV Å across [0 0 1] and 0.16 along it.", "The remaining notes are on the crystal's structure and ground state.", "In r²SCAN, a gap as narrow as this crystal's is often half the real one, or less."]}, "run_times": {"this_property": ["r²SCAN+SOC single point with band energies (15 atoms, 4×4×4 k-mesh, with a search for the band edges over many further k-points): 2.3 min on 16 vCPUs (Intel Xeon)."]}}